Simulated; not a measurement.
{"formula": "La6BiAs2S3", "space_group": "C2/m", "property": "Bader charges", "method": {"name": "r²SCAN+rVV10, with Bader's analysis of the density", "program": "our DFT code", "known_error": "In our tests on over 100 crystals, our DFT code's and VASP's mean charges of an element differed by 0.01 e in the median, and by about 0.3 e at most, in perchlorates, where our DFT code's match a calculation with all the electrons."}, "notes": ["Sites are numbered by element in the order of the structure's list, and are given only where an element's atoms differ by 0.05 e or more.", "A Bader charge is not an oxidation state: in a salt it's usually smaller, and in an alloy it also counts how the atoms share the space.", "Our own script averages the atoms' charges, and gives any maximum of the density on a bond between two like atoms of a non-metal or metalloid to those atoms.", "Electrons between the atoms, as in an electride, count as an atom's unless the density has a maximum there.", "The values leave out spin–orbit coupling."], "structure": {"cell": {"a": 18.75, "b": 4.323, "c": 8.622, "beta": 102.53}, "sites": [["La", "4i", 0.1668, 0, 0.5838], ["La", "4i", 0.1735, 0, 0.0878], ["La", "4i", 0.4996, 0, 0.7305], ["Bi", "2a", 0, 0, 0], ["As", "4i", 0.3325, 0, 0.6657], ["S", "2c", 0, 0, 0.5], ["S", "4i", 0.3348, 0, 0.1677]], "relaxed_in": "r²SCAN+rVV10", "starting_structure": "a calculated one from the Alexandria database"}, "values": {"mean_charges_e": {"La": 1.61, "Bi": -1.54, "As": -1.78, "S": -1.51}, "charges_of_unlike_sites_e": {"La1": 1.62, "La2": 1.62, "La3": 1.57}, "mean_basin_volumes_Å3": {"La": 23.3, "Bi": 41.4, "As": 35.0, "S": 30.0}}, "ground_state": {"method": "r²SCAN+rVV10", "program": "our DFT code", "energy_above_hull_meV_per_atom": 41, "magnetic_order": "none"}, "run_times": {"this_property": ["Our DFT code, r²SCAN+rVV10 single point with Bader charges (12 atoms, 288 k-points): 31 s on 16 vCPUs (AMD EPYC)."]}}